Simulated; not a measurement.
{"series": "Knocking Al, kicked with one shared ligand, off bare Al(111), along the normal, after a modification (added O)", "what_changes": "the coverage, and with it the site", "about": "These values are gathered from the members' own records, and the series may have further members that aren't given here. A pair of members is compared in the methods that have both. The methods disagree on it if two put it in opposite orders, each by more than any stated margin, and it's otherwise too close to tell if one is within that margin. Signs are counted likewise. A percentage is null where the mean size is within the margin. Agreement between methods doesn't show that they're right.", "quantities": [{"quantity": "the least kick that takes it off, in eV", "methods_and_checks": ["Molecular dynamics in r²SCAN in VASP, on few k-points, with each threshold found to within 3%. Where surfaces are compared, each has one site, chosen for its few bonds to the host, and beside a foreign atom if any is. It needn't be the easiest site. A group's atoms all get the same velocity, and the threshold for a recoil of just one of them could be quite different. A sample was searched again in other functionals. Three thresholds in r²SCAN were checked against electron-beam damage. A threshold's largest part is the energy to free an atom, which was checked by 24 elements' cohesive energies, without zero-point or spin–orbit terms. In r²SCAN those are a mean of 0.36 eV (6%) off, and the differences between elements 0.51 eV (25%), of which 94% have the right sign. The three thresholds meet the marks that were set beforehand, but those differences miss theirs, of 20%, so a comparison between elemental solids is rough."], "members": [{"member": "1 in the cell, or 1.2 per nm²: AlO from atom 54, with 11 bonds to Al", "r²SCAN": 10.7, "PBEsol": 10.3, "RPBE": 8.98}, {"member": "3 in the cell, or 3.6 per nm²: AlO from atom 55, with 9 bonds to Al and O", "r²SCAN": 12.2}, {"member": "6 in the cell, or 7.3 per nm²: AlO from atom 49, with 11 bonds to Al and O", "note": "Al₂O leaves. After a weaker kick it comes back while moving fast sideways, and might then bounce off.", "r²SCAN": 11.4}, {"member": "18 in the cell, or 21.8 per nm²: AlO from atom 37, with 9 bonds to Al and O", "r²SCAN": 14.6}]}, {"quantity": "the frozen removal energy, in eV", "methods_and_checks": ["In VASP, on few k-points. The energy to take the kicked atoms far away with every atom frozen, theirs and the slab's, as single points on the r²SCAN structure. The slab and the free atoms are each neutral, and each the lowest that a few starting spins led to. The other methods start from r²SCAN's electronic states, and only rVV10 has long-range dispersion. Nothing relaxes, so it's more than a desorption energy. It can't be measured."], "members": [{"member": "1 in the cell, or 1.2 per nm²: AlO from atom 54, with 11 bonds to Al", "r²SCAN": 6.69, "r²SCAN+rVV10": 6.9, "PBEsol": 6.67, "RPBE": 5.53}, {"member": "3 in the cell, or 3.6 per nm²: AlO from atom 55, with 9 bonds to Al and O", "r²SCAN": 7.9, "r²SCAN+rVV10": 8.12, "PBEsol": 7.75, "RPBE": 6.44}, {"member": "6 in the cell, or 7.3 per nm²: AlO from atom 49, with 11 bonds to Al and O", "r²SCAN": 8.11, "r²SCAN+rVV10": 8.34, "PBEsol": 7.9, "RPBE": 6.58}, {"member": "18 in the cell, or 21.8 per nm²: AlO from atom 37, with 9 bonds to Al and O", "r²SCAN": 13.48, "r²SCAN+rVV10": 13.74, "PBEsol": 12.68, "RPBE": 11.07}], "agreement": {"margin": 0.1, "all methods": {"on_each_member's_sign": {"agree": 4, "disagree": 0}, "on_each_pair's_order": {"agree": 6, "disagree": 0}}, "r²SCAN+rVV10 against r²SCAN": {"on_each_member's_sign": {"agree": 4, "disagree": 0}, "on_each_pair's_order": {"agree": 6, "disagree": 0}, "mean_difference": 0.23, "mean_absolute_difference_as_percent_of_the_mean_size": 2.5, "mean_absolute_difference_in_changes_between_members_as_percent_of_their_mean_size": 0.8}, "PBEsol against r²SCAN": {"on_each_member's_sign": {"agree": 4, "disagree": 0}, "on_each_pair's_order": {"agree": 6, "disagree": 0}, "mean_difference": -0.295, "mean_absolute_difference_as_percent_of_the_mean_size": 3.3, "mean_absolute_difference_in_changes_between_members_as_percent_of_their_mean_size": 11.7}, "RPBE against r²SCAN": {"on_each_member's_sign": {"agree": 4, "disagree": 0}, "on_each_pair's_order": {"agree": 6, "disagree": 0}, "mean_difference": -1.64, "mean_absolute_difference_as_percent_of_the_mean_size": 18.1, "mean_absolute_difference_in_changes_between_members_as_percent_of_their_mean_size": 18.6}}}]}